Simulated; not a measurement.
{"material": "amorphous Si₇₆Zr₁₅Al₉ oxide", "nominal_atomic_percent": {"Al": 3.05, "O": 66.16, "Si": 25.72, "Zr": 5.08}, "how_its_cells_were_made": "The learned potential PET-MAD-S 1.6 cooled 6 melts of about 100 atoms (starting temperature 4000 to 4500 K) at 88 to 99 K/ps, with its pressure corrected to DFT's, to 45% of their starting temperature, and then to 300 K in a few ps. VASP, in r²SCAN+rVV10 without spin, then relaxed each glass's atoms and volume at 0 K. Springs kept the hot anions from pairing. So fast a quench leaves more disorder than a real glass has, and the composition may really crystallise or unmix.", "cell": "Number 5 of 6. One cell's values scatter about the glass's.", "atoms_in_the_cell": {"Al": 4, "O": 66, "Si": 25, "Zr": 5}, "structure": {"method": "A learned potential's quench, last relaxed in r²SCAN+rVV10 by our DFT code.", "cubic_cell_side_angstrom": 11.209, "positions_angstrom": {"Al": [[1.4, 2.21, 10.4], [6.13, 10.91, 0.37], [5.34, 5.25, 7.37], [7.81, 9.16, 7.02]], "O": [[2.64, 8.89, 1.85], [1.92, 10.38, 10.92], [0.15, 1.99, 7.22], [0.43, 4.2, 5.76], [5.18, 4.1, 3.54], [0.43, 7.51, 6.69], [9.81, 6.57, 11.19], [7.31, 6.88, 10.37], [2.54, 0.49, 5.84], [0.6, 3.42, 0.16], [7.2, 10.68, 7.5], [0.51, 0.47, 4.2], [7.26, 10.31, 1.52], [7.4, 7.76, 7.92], [11.15, 1.18, 10.06], [4.33, 10.57, 2.98], [3.86, 7.74, 10.96], [4.46, 3.73, 0.97], [0.67, 10.53, 1.93], [7.03, 4.88, 7.28], [5.47, 5.86, 1.81], [5.77, 8.8, 9.52], [2.73, 5.27, 7.44], [8.76, 2.04, 0.08], [7.62, 6.59, 3.84], [0.81, 4.24, 2.7], [3.26, 9.38, 8.99], [5.04, 5.95, 5.75], [1.77, 6.23, 4.18], [2.42, 6.02, 1.68], [9.11, 0.59, 8.97], [3.67, 3.01, 5.57], [0.46, 9.68, 8.88], [5.27, 2.41, 10.2], [9.49, 11.02, 2.79], [4.5, 1.14, 8.02], [7.04, 3.52, 1.62], [2.2, 2.97, 8.92], [1.84, 0.42, 8.49], [4.43, 8.04, 3.62], [9.54, 10.74, 0.19], [11.09, 6.68, 2.32], [0.42, 4.59, 8.26], [0.47, 8.35, 0.43], [9.14, 5.86, 8.71], [9.65, 3.91, 1.68], [5.23, 1.18, 1.28], [5.56, 1.54, 4.04], [4.59, 10.24, 0.03], [8.22, 4.5, 10.72], [3.48, 2.03, 3.03], [0.48, 10.07, 6.12], [2.85, 1.76, 0.05], [6.98, 1.99, 8.28], [6.93, 0.16, 10.15], [9.95, 8.2, 4.8], [9.39, 3.83, 7.11], [2.3, 9.56, 4.32], [5.25, 6.31, 8.78], [8.99, 6.25, 6.08], [9.33, 8.59, 1.66], [4.77, 3.65, 7.91], [2.51, 5.26, 10.1], [9.61, 9.47, 7.13], [7.48, 8.52, 5.44], [11.1, 1.81, 2.07]], "Si": [[6.42, 7.39, 9.1], [9.63, 0.89, 10.56], [11.19, 3.37, 1.63], [5.44, 2.36, 8.58], [1.2, 5.81, 2.72], [8.56, 5.24, 7.3], [4.42, 2.76, 4.21], [8.5, 7.36, 4.98], [8.85, 10.14, 1.56], [11.01, 0.38, 2.76], [3.43, 9.22, 3.2], [10.44, 7.54, 1.1], [1.53, 10.77, 5.05], [7.43, 0.49, 8.68], [4.34, 9.07, 10.18], [5.67, 4.27, 1.96], [10.96, 3.57, 7.09], [1.43, 9.52, 0.97], [10.7, 8.7, 6.17], [4.65, 0.89, 2.84], [8.65, 5.99, 10.23], [2.0, 4.6, 8.74], [4.33, 2.23, 0.26], [8.43, 3.5, 0.73], [1.93, 10.21, 9.32]], "Zr": [[3.72, 5.93, 0.29], [5.62, 6.52, 4.02], [10.96, 0.05, 7.95], [2.94, 1.89, 7.18], [1.38, 5.89, 6.06]]}}, "density": {"method": "The volume that VASP's r²SCAN+rVV10 gave after the learned potential's quench.", "known_error": "It was 4% from the measured density (root mean square) in 45 oxide glasses and dense films.", "g_per_cm3": 2.74}, "thermal_conductivity": {"method": "Calculated by the harmonic theory of Allen and Feldman, in r²SCAN+rVV10 without spin, by our plane-wave PAW DFT code. That relaxed the cell's atoms again at its volume, to 0.003 eV/Å, and found its force constants by perturbation theory, at 500 eV and Γ. They were interpolated to 4×4×4 wavevectors, with the long-ranged forces of the Born charges. A mode's diffusivity sums its couplings to the others by the heat flux, and we gave that sum's delta function a Gaussian's standard deviation of 1.4 meV, which is four spacings of the lower half of the modes. The modes have Bose–Einstein statistics, and the structure is frozen at every temperature. Anharmonicity, the long free paths of sound waves, any electrons' heat and a film's interfaces are left out.", "known_error": "It usually reads low, and it failed its check on films. For about 55 bulk oxide glasses at room temperature, it gave a median 0.8 of the measured value, and 0.65 to 1.1 for eight in ten. About a quarter of those were measured as diffusivities, which we multiplied by our own heat capacities. For 19 oxide and nitride films the median was 0.8 too, but that range was 0.5 to 1.6, and it predicted the changes between one laboratory's films no better than assuming none. In–Zn and In–Ga–Zn oxides read 0.45 to 0.75, and no oxide of Hf or Zr could be checked. Other temperatures are nearly unchecked, and the cold values can be much lower still, as Si₃N₄'s was at 100 K.", "at_300_k_w_per_m_k": 0.758, "along_x_y_and_z_at_300_k_w_per_m_k": [0.759, 0.832, 0.684], "by_temperature_w_per_m_k": {"100 K": 0.401, "150 K": 0.541, "200 K": 0.637, "250 K": 0.706, "300 K": 0.758, "400 K": 0.831, "500 K": 0.876, "600 K": 0.906}}, "dielectric_response": {"method": "Perturbation theory in r²SCAN+rVV10 by our DFT code, on a shifted 2×2×2 mesh, with the ions' part from the harmonic modes at Γ. One soft mode can dominate that part in a cell.", "known_error": "These weren't themselves checked against measurements. In 356 oxide cells both constants were a median 2% above those of a method in VASP, whose static constant erred by about 25% against measured oxides. That one was 1.6 to 1.8 times too high for five of nine films with much La or Zr, and only 0.4 to 0.6 of the four highest measured constants, those of Nb₂O₅, SrTa₂O₆, LaLuO₃ and a bismuth borate.", "electronic_dielectric_constant": 2.51, "static_dielectric_constant": 6.23, "mean_born_charges_e": {"Al": 2.83, "O": -1.73, "Si": 3.26, "Zr": 4.32}}, "run_times": ["r²SCAN+rVV10 relaxation, perturbation theory with a field and Allen–Feldman sums in our DFT code (100 atoms): 440 s on 16 vCPUs (AMD EPYC)."]}